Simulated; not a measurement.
{"formula": "Ti2FeRu4RhB2", "space_group": "P2/m", "property": "magnetic ground state among collinear orders", "method": {"name": "r²SCAN", "program": "dft", "known_error": "On metals of V to Ni other than oxides and halides in our tests, it told rightly whether a magnet has a net moment or is an antiferromagnet in 82 of 96, made strong magnets' net moments 14% too large on average, and gave moments to 13 of 22 that have no magnetic order. Its competing phases and elements may have used any of our builds. Put on one zero, their energies agreed within 0.13 meV per atom in nine of ten, but about one magnetic run in fifty ended in another state."}, "notes": ["The moments are spins alone, and a site's is that within a sphere whose radius is about 0.4 of its atom's shortest bond.", "A label such as Fe1 counts that element's sites, in the structure's order.", "The polarisation is averaged over about 0.1 eV.", "Moments that are too large can reverse the polarisation's sign, as they do in iron.", "In our tests r²SCAN made most magnetic metals' net moments too large, a few by over half. A weak moment can be several times too large, and even a large one may not be real."], "caution": "Some of these results are doubtful; see the notes after them.", "structure": {"cell": {"a": 9.081, "b": 2.976, "c": 9.158, "beta": 90.15}, "sites": [["Ti", "2m", 0.1757, 0, 0.3295], ["Ti", "2m", 0.3264, 0, 0.8189], ["Fe", "1a", 0, 0, 0], ["Fe", "1g", 0.5, 0, 0.5], ["Ru", "1e", 0.5, 0.5, 0], ["Ru", "1f", 0, 0.5, 0.5], ["Ru", "2n", 0.0735, 0.5, 0.7885], ["Ru", "2n", 0.2885, 0.5, 0.5743], ["Ru", "2n", 0.424, 0.5, 0.288], ["Rh", "2n", 0.2131, 0.5, 0.0739], ["B", "2m", 0.1243, 0, 0.6267], ["B", "2m", 0.3787, 0, 0.1275]], "relaxed_in": "r²SCAN", "starting_structure": "a calculated one from the Materials Project"}, "values": {"magnetic_order": "ferrimagnetic", "kind_of_order_is_decided_in_this_method": true, "net_moment_μB_per_formula_unit": 0.23, "magnetisation_T": 0.021, "site_moments_μB": {"Fe1": 3.2, "Fe2": -3.05, "Ru3": 0.16, "Ru4": -0.12, "Ru5": -0.13, "Rh": 0.22}, "spin_polarisation_at_fermi_level_percent": 4, "list_of_orders": [{"order": "the ground state's order (spins opposed in none of the Fe1–Fe1 pairs at 2.97 Å, none of the Fe2–Fe2 pairs at 2.97 Å and all of the Fe1–Fe2 pairs at 6.45 Å)", "energy_meV_per_magnetic_atom": -36}, {"order": "spins opposed in none of the Fe1–Fe1 pairs at 2.97 Å, none of the Fe2–Fe2 pairs at 2.97 Å and half of the Fe1–Fe2 pairs at 6.45 Å", "energy_meV_per_magnetic_atom": -28}, {"order": "spins opposed in none of the Fe1–Fe1 pairs at 2.97 Å, half of the Fe2–Fe2 pairs at 2.97 Å and half of the Fe1–Fe2 pairs at 6.45 Å", "energy_meV_per_magnetic_atom": -4.6}, {"order": "parallel spins", "energy_meV_per_magnetic_atom": 0}, {"order": "spins opposed in all of the Fe1–Fe1 pairs at 2.97 Å, all of the Fe2–Fe2 pairs at 2.97 Å and all of the Fe1–Fe2 pairs at 6.45 Å", "energy_meV_per_magnetic_atom": 19.8}]}, "measured": ["Measured on Ti2FeRu4RhB2 (P4/mbm): saturation moment per atom 0.06 μB (5 K, at 7 T).", "Measured on Ti2FeRu4RhB2 (P4/mbm): saturation moment per atom 0.06 μB."], "ground_state": {"method": "r²SCAN", "program": "dft", "energy_above_hull_meV_per_atom": 0}, "notes_on_the_results": {"notes": ["By their coarse meshes of k-points, the list's energies can be several meV off.", "Spins are parallel out to 5.95 Å, and opposed in all of the Fe1–Fe2 pairs at 6.44 Å and in all at 6.46 Å.", "This is the lowest state found from 15 collinear starts. The list's distances and energies, per Fe, are from rougher runs with fewer k-points, on the structure relaxed from parallel spins. With the two compared states relaxed and with the full k-points, this state lies 39 meV per Fe below parallel spins. The list leaves out further states, from +4.0 up."]}}